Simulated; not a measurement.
{"material": "amorphous Nd₀.₆Ti₀.₄O₁.₇ on GaN", "family": "amorphous insulators on GaN and silicon carbide", "design": {"channel": "GaN", "host": "Nd", "guest": "Ti", "share": 0.4, "nitrogen": 0}, "what": "one cell of amorphous Nd₀.₆Ti₀.₄O₁.₇", "formula": "Nd22Ti15O63", "method": "Quenched from the melt with the learned potential PET-MAD, which also gave the vibrations, and relaxed with its cell in r²SCAN (our DFT code). The gap with vibrations is from one snapshot, so its difference from the gap at rest is noisy. A gap is at Γ. It passes over one filled level for every 20 anions, and up to as many empty ones that are spread over fewer than ten atoms. The optical permittivity is from r²SCAN in VASP.", "check_against_measurements": {"summary": "Barriers for holes were compared with 18 photoemission values from three groups, mostly of simple oxides on GaN. A change of insulator within one group's values was 0.63 eV off, against 1.03 eV for predicting no change, but among the metal oxides alone it was hardly better than predicting no change. Barriers for electrons failed the same check (1.6 eV off, no better than no change), and oxynitrides, the interface's own dipole and the other properties are unchecked.", "properties": {"barrier for holes": {"bar": "missed, with an error in a change of 0.63 eV, where 0.5 was allowed and predicting no change gives 1.03", "least_change_taken_as_resolved": "0.65 eV"}}, "failed": {"barrier for electrons": "an error in a change of 1.63 eV, against a bar of 0.50 and 1.60 for predicting no change"}}, "known_limit": "Against 12 measured cases on GaN and SiC, ten of this method's conduction edges were within about 0.8 eV, as often high as low. MgO's was about 3 eV too low, and that of an oxide of Al and Ti 1.5 eV too high. So a change in the barrier for electrons between insulators was no better than predicting none. Where our DFT code holds a lanthanide's 4f shell in the core, it uses pslibrary's PAW files with an added f projector. That projector was set by agreement with VASP, so a repeat in VASP isn't wholly independent.", "caveats": ["The learned potential treated Nd as La. DFT has Nd with its 4f shell in the core, so the edges leave out any 4f levels.", "By our own rule, a cell is partly crystallised if its cations' strongest Bragg peak is over half a perfect crystal's. Glassy ones have 0.15 to 0.4 of it, and some lie between.", "The hybrid's gaps of these glasses can miss those of real films by about 2 eV either way. Silica's is 9.9 eV against a measured 8.9 (Afanas'ev and Stesmans, 2000), and MgO's barriers on GaN are 2.3 eV for holes and 0.1 for electrons, against a measured 1.2 and 2.8 (Supardan and colleagues, 2019)."], "quench_ps": 13.8, "partly_crystallised": false, "density_g_cm3": 5.581, "optical_permittivity_zz": 4.252, "gap_ev": {"r2scan": 3.571, "hse06": 4.74, "dielectric_dependent_pbe0": 5.367, "dielectric_dependent_pbe0_with_vibrations": 5.312}, "cations": {"Nd": {"anions_around": 7.136, "median_bond_angstrom": 2.452}, "Ti": {"anions_around": 4.867, "median_bond_angstrom": 1.866}}, "largest_force_left_ev_angstrom": 0.041, "structure_from_learned_potential": {"lattice_angstrom": [[11.537, 0.0, 0.0], [0.0, 11.537, 0.0], [0.0, 0.0, 11.537]], "sites_fractional": [["Nd", 0.8945, 0.8772, 0.1383], ["Nd", 0.6959, 0.3536, 0.466], ["Nd", 0.0864, 0.9171, 0.7703], ["Ti", 0.0922, 0.1203, 0.9708], ["Ti", 0.0986, 0.1456, 0.5376], ["O", 0.769, 0.0586, 0.904], ["O", 0.5677, 0.766, 0.4398], ["Nd", 0.2083, 0.8832, 0.1052], ["O", 0.8089, 0.2532, 0.9678], ["O", 0.8921, 0.2787, 0.3988], ["O", 0.2191, 0.1557, 0.1772], ["O", 0.4247, 0.9799, 0.0064], ["O", 0.3091, 0.7445, 0.9305], ["Nd", 0.9765, 0.4444, 0.4935], ["O", 0.8635, 0.6246, 0.5561], ["O", 0.3327, 0.5853, 0.5259], ["O", 0.4972, 0.7401, 0.6698], ["O", 0.1554, 0.4592, 0.582], ["Ti", 0.7571, 0.1184, 0.0609], ["O", 0.631, 0.2018, 0.0979], ["Ti", 0.1855, 0.6385, 0.5687], ["O", 0.6356, 0.5878, 0.188], ["Nd", 0.47, 0.5238, 0.6741], ["O", 0.0236, 0.0735, 0.4116], ["Nd", 0.4478, 0.8636, 0.8225], ["O", 0.8864, 0.9129, 0.7351], ["Ti", 0.5283, 0.9501, 0.1245], ["Nd", 0.594, 0.3399, 0.9347], ["O", 0.8502, 0.1102, 0.1857], ["O", 0.4787, 0.8209, 0.1931], ["O", 0.7547, 0.8344, 0.5534], ["O", 0.1832, 0.5265, 0.991], ["O", 0.2204, 0.2172, 0.4649], ["O", 0.0247, 0.7842, 0.612], ["O", 0.6279, 0.1712, 0.38], ["Ti", 0.9118, 0.3678, 0.0017], ["Nd", 0.0777, 0.86, 0.4174], ["O", 0.2529, 0.9128, 0.3136], ["O", 0.5047, 0.9671, 0.5532], ["O", 0.6503, 0.3654, 0.2596], ["Nd", 0.3129, 0.4037, 0.4282], ["O", 0.0295, 0.2509, 0.6314], ["O", 0.0339, 0.2594, 0.0438], ["O", 0.4904, 0.064, 0.2284], ["O", 0.8104, 0.8253, 0.9545], ["Nd", 0.0931, 0.5933, 0.2068], ["Nd", 0.7473, 0.7039, 0.3855], ["Ti", 0.5355, 0.4701, 0.221], ["O", 0.8554, 0.6526, 0.1665], ["O", 0.2193, 0.2247, 0.9147], ["Nd", 0.8097, 0.068, 0.4139], ["O", 0.684, 0.9698, 0.1044], ["O", 0.9423, 0.4287, 0.1619], ["Nd", 0.3181, 0.0926, 0.333], ["O", 0.8078, 0.6803, 0.7612], ["O", 0.5548, 0.752, 0.9518], ["O", 0.2136, 0.0051, 0.9248], ["O", 0.8578, 0.8753, 0.3405], ["O", 0.7661, 0.4615, 0.032], ["Ti", 0.8718, 0.765, 0.6405], ["Ti", 0.8015, 0.5082, 0.1923], ["Ti", 0.1787, 0.6579, 0.9008], ["O", 0.2677, 0.6901, 0.1885], ["O", 0.4287, 0.2254, 0.9935], ["O", 0.6401, 0.2517, 0.7734], ["O", 0.4287, 0.2952, 0.2664], ["Nd", 0.4254, 0.6593, 0.0726], ["Ti", 0.7668, 0.9204, 0.8375], ["Nd", 0.5405, 0.1553, 0.6357], ["Ti", 0.3485, 0.1141, 0.9193], ["O", 0.1754, 0.6285, 0.7425], ["O", 0.9617, 0.4058, 0.8626], ["O", 0.0099, 0.099, 0.8442], ["O", 0.1719, 0.4029, 0.267], ["O", 0.0426, 0.0088, 0.0769], ["O", 0.3607, 0.4213, 0.7972], ["O", 0.0591, 0.7983, 0.2175], ["O", 0.6344, 0.9117, 0.7505], ["O", 0.6517, 0.5136, 0.7978], ["Nd", 0.8476, 0.2193, 0.7514], ["Nd", 0.2808, 0.3354, 0.0895], ["Nd", 0.3772, 0.7427, 0.377], ["Ti", 0.5859, 0.8403, 0.5832], ["O", 0.7468, 0.1544, 0.5835], ["O", 0.096, 0.6244, 0.427], ["O", 0.0791, 0.7653, 0.9487], ["O", 0.4887, 0.3442, 0.5427], ["O", 0.2372, 0.782, 0.5268], ["O", 0.8254, 0.405, 0.6353], ["Nd", 0.7251, 0.6478, 0.9497], ["Nd", 0.1689, 0.3905, 0.7766], ["O", 0.6491, 0.5429, 0.5605], ["Nd", 0.0259, 0.2323, 0.2468], ["O", 0.4338, 0.5405, 0.3133], ["Ti", 0.5642, 0.2141, 0.246], ["Ti", 0.7556, 0.5422, 0.6727], ["O", 0.466, 0.4535, 0.0787], ["O", 0.8106, 0.5084, 0.3532], ["O", 0.4112, 0.0795, 0.784], ["O", 0.1457, 0.0174, 0.6086]]}, "structure_after_r2scan": {"lattice_angstrom": [[11.58, -0.023, -0.093], [-0.023, 11.315, 0.327], [-0.093, 0.327, 11.135]], "sites_fractional": [["Nd", 0.8956, 0.8751, 0.1414], ["Nd", 0.701, 0.3482, 0.4729], ["Nd", 0.0591, 0.9216, 0.7895], ["Ti", 0.0929, 0.1237, 0.9804], ["Ti", 0.1023, 0.1397, 0.5516], ["O", 0.7502, 0.0657, 0.9011], ["O", 0.5583, 0.7667, 0.4305], ["Nd", 0.209, 0.8867, 0.1132], ["O", 0.8172, 0.2541, 0.9696], ["O", 0.9079, 0.2746, 0.4025], ["O", 0.2299, 0.148, 0.1852], ["O", 0.4171, 0.9714, 0.0051], ["O", 0.3234, 0.7212, 0.8996], ["Nd", 0.9771, 0.4354, 0.4958], ["O", 0.8541, 0.6466, 0.5513], ["O", 0.3393, 0.5731, 0.5203], ["O", 0.4915, 0.7443, 0.6637], ["O", 0.1673, 0.438, 0.5708], ["Ti", 0.7619, 0.1183, 0.0668], ["O", 0.6369, 0.2022, 0.0992], ["Ti", 0.1901, 0.6162, 0.5643], ["O", 0.6293, 0.5889, 0.1807], ["Nd", 0.4771, 0.5236, 0.6703], ["O", 0.0246, 0.0562, 0.4312], ["Nd", 0.4407, 0.8708, 0.8124], ["O", 0.8632, 0.9431, 0.7248], ["Ti", 0.5316, 0.9454, 0.1241], ["Nd", 0.5986, 0.3448, 0.9338], ["O", 0.855, 0.1058, 0.1985], ["O", 0.4841, 0.8125, 0.197], ["O", 0.7351, 0.8634, 0.5359], ["O", 0.1853, 0.5185, 0.9999], ["O", 0.2172, 0.205, 0.4556], ["O", 0.0068, 0.816, 0.6161], ["O", 0.6341, 0.1601, 0.3889], ["Ti", 0.9179, 0.3733, 0.0051], ["Nd", 0.0743, 0.8445, 0.4137], ["O", 0.2535, 0.9055, 0.3179], ["O", 0.4738, 0.9776, 0.5249], ["O", 0.6566, 0.3637, 0.261], ["Nd", 0.3184, 0.3908, 0.4293], ["O", 0.0314, 0.2508, 0.6393], ["O", 0.0407, 0.2646, 0.054], ["O", 0.4931, 0.0574, 0.23], ["O", 0.8219, 0.8335, 0.9492], ["Nd", 0.1013, 0.586, 0.1976], ["Nd", 0.7378, 0.7038, 0.38], ["Ti", 0.5325, 0.4636, 0.2201], ["O", 0.8399, 0.6604, 0.1621], ["O", 0.2196, 0.2287, 0.9181], ["Nd", 0.8188, 0.0608, 0.4211], ["O", 0.6896, 0.9637, 0.1137], ["O", 0.9458, 0.4387, 0.1657], ["Nd", 0.3349, 0.0751, 0.3545], ["O", 0.7938, 0.7002, 0.757], ["O", 0.5647, 0.7748, 0.9508], ["O", 0.206, 0.0071, 0.9282], ["O", 0.8658, 0.8642, 0.3461], ["O", 0.7667, 0.4613, 0.0308], ["Ti", 0.8549, 0.7908, 0.6298], ["Ti", 0.7997, 0.5067, 0.1953], ["Ti", 0.1843, 0.6474, 0.8933], ["O", 0.2732, 0.6931, 0.1786], ["O", 0.434, 0.2229, 0.9908], ["O", 0.6415, 0.2671, 0.7664], ["O", 0.435, 0.2928, 0.2684], ["Nd", 0.4333, 0.6628, 0.0687], ["Ti", 0.7483, 0.9292, 0.8327], ["Nd", 0.5506, 0.1487, 0.6388], ["Ti", 0.3486, 0.1144, 0.9189], ["O", 0.1559, 0.604, 0.7365], ["O", 0.9703, 0.4163, 0.8627], ["O", 0.9971, 0.1036, 0.8588], ["O", 0.179, 0.398, 0.2653], ["O", 0.0439, 0.0098, 0.0946], ["O", 0.3594, 0.4262, 0.7963], ["O", 0.0599, 0.786, 0.2147], ["O", 0.6161, 0.9375, 0.7297], ["O", 0.6502, 0.5245, 0.8009], ["Nd", 0.8472, 0.2225, 0.7554], ["Nd", 0.2882, 0.3315, 0.0899], ["Nd", 0.3719, 0.7331, 0.372], ["Ti", 0.568, 0.8535, 0.5654], ["O", 0.7527, 0.1613, 0.5863], ["O", 0.0899, 0.6156, 0.4255], ["O", 0.0943, 0.7628, 0.9429], ["O", 0.4947, 0.334, 0.5377], ["O", 0.2322, 0.7671, 0.5293], ["O", 0.8308, 0.4135, 0.6383], ["Nd", 0.7248, 0.6575, 0.9542], ["Nd", 0.168, 0.3851, 0.7759], ["O", 0.6501, 0.543, 0.5525], ["Nd", 0.0465, 0.223, 0.26], ["O", 0.4279, 0.5378, 0.3038], ["Ti", 0.5686, 0.2073, 0.2504], ["Ti", 0.756, 0.5521, 0.6696], ["O", 0.4675, 0.4568, 0.0689], ["O", 0.8102, 0.5062, 0.362], ["O", 0.4079, 0.0835, 0.7782], ["O", 0.1609, 0.0261, 0.646]]}, "run_times": ["r²SCAN and HSE06 on the channel's crystal in our DFT code (4 atoms): 11 s on 16 vCPUs (Intel Xeon).", "melt, quench and vibrations of the glass with PET-MAD, 6 runs (100 atoms): 1,339 to 1,452 s each on 4 vCPUs (AMD EPYC).", "r²SCAN relaxation of the glass in our DFT code, 6 runs (100 atoms): 347 to 812 s each on 16 vCPUs (AMD EPYC, Intel Xeon).", "levels of the glass in our DFT code, once with HSE06 and twice with dielectric-dependent PBE0, 6 runs (100 atoms): 278 to 523 s each on 16 vCPUs (AMD EPYC, Intel Xeon).", "melt and quench of the insulator on the channel with PET-MAD, 10 runs (285 atoms): 710 to 1,523 s each on 16 vCPUs (AMD EPYC, Intel Xeon).", "r²SCAN relaxation of the stack in our DFT code, 10 runs (375 atoms): 509 to 1,657 s each on 16 vCPUs (AMD EPYC, Intel Xeon)."]}